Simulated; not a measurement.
{"formula": "YScO3", "space_group": "Ibca", "property": "elastic stiffness", "method": {"name": "r²SCAN, from the stresses under strains of about 1% with the atoms relaxed, at 0 K", "program": "dft", "known_error": "In our tests of r²SCAN on semiconductors and insulators without moments, the bulk modulus was typically 6% from the measured one (167 crystals), and the shear modulus 4%, mostly too high (57)."}, "notes": ["The constants are the independent ones, in Voigt's notation, with x along a and y in the plane of a and b.", "The first three moduli are a polycrystal's, as Hill's means of Reuss's and Voigt's bounds, and they give the sound speeds and the Debye temperature. The hydrostatic bulk modulus is a single crystal's, in the limit of zero pressure. The minimum conductivity is Cahill's estimate of what vibrations alone would carry in the same solid fully disordered, at high temperature, and isn't the crystal's.", "An elastically stable crystal can still have unstable vibrations.", "The remaining notes are on the crystal's structure and ground state.", "The gap in r²SCAN is typically 20 to 30% too narrow, by our tests."], "caution": "The crystal's structure or ground state is in some doubt; see the notes after the results.", "values": {"bulk_modulus_GPa": 162, "shear_modulus_GPa": 73.6, "young_modulus_GPa": 192, "poisson_ratio": 0.3, "elastically_stable": true, "elastic_constants_GPa": {"C11": 238, "C12": 119, "C13": 117, "C22": 250, "C23": 119, "C33": 256, "C44": 78.7, "C55": 79.1, "C66": 82.5}, "density_g_per_cm3": 4.51, "hydrostatic_bulk_modulus_GPa": 162, "bulk_modulus_bounds_GPa": [162, 162], "shear_modulus_bounds_GPa": [73.1, 74.0], "universal_anisotropy_index": 0.06, "bulk_over_shear_modulus": 2.2, "young_moduli_along_x_y_z_GPa": [163, 172, 180], "linear_compressibilities_along_x_y_z_per_TPa": [2.24, 2.0, 1.95], "longitudinal_sound_speed_km_per_s": 7.59, "transverse_sound_speed_km_per_s": 4.04, "mean_sound_speed_km_per_s": 4.51, "debye_temperature_K": 566, "minimum_lattice_thermal_conductivity_W_per_m_K": 1.5}, "measured": ["Measured on YScO3 (perovskite, Pnma): density 4.931 g/cm³ (from unit-cell volume)."], "structure": {"cell": {"a": 10.187, "b": 10.213, "c": 10.293}, "sites": [["Y", "8d", 0.25, 0.0322, 0], ["Y", "8e", 0, 0.25, 0.0361], ["Sc", "8b", 0.25, 0.25, 0.25], ["Sc", "8c", 0.4626, 0, 0.25], ["O", "16f", 0.1098, 0.1505, 0.8744], ["O", "16f", 0.1163, 0.1082, 0.1616], ["O", "16f", 0.1577, 0.1224, 0.6182]], "relaxed_in": "r²SCAN", "starting_structure": "an ordered model of a disordered alloy, made by putting other elements into a structure from the Materials Project or the Crystallography Open Database and relaxing it with the learned potential PET-OMat"}, "ground_state": {"method": "r²SCAN", "program": "dft", "energy_above_hull_meV_per_atom": 38, "magnetic_order": "none"}, "notes_on_the_results": {"notes": ["The remaining notes are on the crystal's structure and ground state.", "Another structure of this formula, one from the Materials Project in space group Pnma, lies 23 meV per atom below the crystal."]}, "run_times": {"this_property": ["r²SCAN relaxation in a fixed cell for the elastic constants, 7 runs (40 atoms, 32 k-points): from 37 s (3 steps) to 5.2 min (4 steps) on 4 vCPUs, summing to 13 min."]}}